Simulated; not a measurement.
{"formula": "Cs2RbYF6", "space_group": "Fm-3m", "property": "refractive index and optical absorption", "method": {"name": "r²SCAN by independent particles, moved to HSE06's gap, without excitons, local fields, phonons or spin–orbit coupling", "program": "dft", "known_error": "In our tests on 54 crystals with direct gaps over 1.2 eV, it missed the refractive index measured below the gap by 3% on average, while Abbe numbers were about a quarter too high, and absorption near the edge was often only half the measured."}, "notes": ["The onsets rest on HSE06's gap, which is too narrow in such halides, and leave out excitons, which lower a real edge and so take back part of that error. In our tests on five, that gap lay from 1.5 eV under the measured edge of absorption to 0.3 above it.", "The remaining notes are on the crystal's structure and ground state.", "A real form can lie above another if it is made at high pressure or temperature. DFT can also misrank two forms, as r²SCAN puts rutile above anatase, and hcp Co above bcc.", "The gap of a halide in r²SCAN is typically 25 to 35% too narrow, by our tests."], "caution": "The crystal's structure or ground state is in some doubt; see the notes after the results.", "structure": {"cell": {"a": 9.652}, "sites": [["Cs", "8c", 0.25, 0.25, 0.25], ["Rb", "4a", 0, 0, 0], ["Y", "4b", 0.5, 0.5, 0.5], ["F", "24e", 0.2758, 0, 0]], "relaxed_in": "r²SCAN", "starting_structure": "a measured one from the Crystallography Open Database"}, "values": {"refractive_index_at_long_wavelengths": 1.46, "electronic_permittivity": 2.14, "refractive_index_at_589_nm": 1.47, "abbe_number": 87, "onset_of_direct_absorption_at_1_per_μm_eV": 8.5, "onset_above_band_gap_eV": 0.08, "onset_of_direct_absorption_at_10_per_μm_eV": 9.59, "direct_absorption_at_589_nm_per_μm": 0, "efficiency_of_an_ideal_solar_cell_0.5_μm_thick_by_direct_absorption_percent": 0.0}, "ground_state": {"method": "r²SCAN", "program": "dft", "energy_above_hull_meV_per_atom": 11, "magnetic_order": "none"}, "notes_on_the_results": {"notes": ["Every transition is moved up by 1.20 eV, which makes the least direct gap 8.44 eV, as in HSE06. That is also its band gap, to within 0.02 eV.", "The transition across r²SCAN's least direct gap, at Γ, is allowed: its Kane energy 2|p|²/m is 2.46 eV, as a mean over polarisations. That is summed over the 6 transitions within about 0.03 eV of the lowest.", "Up to 15 eV, the mean ε₂, smoothed, has peaks of 3.8 at 10.8 eV and 1.2 at 12.6 eV.", "The remaining notes are on the crystal's structure and ground state.", "The crystal lies 11 meV per atom above another structure of this formula, one from Alexandria in space group P-1."]}, "run_times": {"this_property": ["HSE06 single point with band energies (10 atoms, 3×3×3 k-mesh, bands at 3 k-points): 9 s on 16 vCPUs (AMD EPYC).", "r²SCAN single point with independent-particle optics, 2 runs (10 atoms, 4×4×4 k-mesh): 6 s (1 k-point for the optics, 36 empty bands) and 88 s (55 empty bands) on 4 vCPUs (AMD EPYC).", "Together these used 8.7 vCPU-minutes."]}}